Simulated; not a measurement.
{"formula": "Y2Pd2Zn15", "space_group": "R-3m", "property": "optical response and colour of a metal", "method": {"name": "r²SCAN", "program": "dft", "known_error": "In our tests on 21 metals, its reflectance near 633 nm missed the measured one by 4 percentage points in the median, but by 19 to 28 in copper, TiN and AuAl₂, and in an earlier test by 38 in VN."}, "notes": ["The spectrum is that of independent particles, without local fields or spin–orbit coupling. The free electrons' damping isn't calculated, but taken as 0.1 eV. The transitions between bands are smeared by 0.1 eV, and their lifetimes, which would smooth peaks and dips, are left out.", "A reflectance is a flat surface's at normal incidence, and the colour is that of its mirror reflection in daylight. They and ε are means over polarisations. The film is free-standing and has that mean ε, and the sunlight is AM1.5G. The sphere is far smaller than the wavelength, and a value for a range is a mean over photon energy.", "The lowest plasmon is taken as the first energy at which ε₁ rises through zero with an ε₂ under 2, or under 5 if that zero is sharp. The strongest peak of energy loss can lie far higher. Over 8 eV ε₁ often grazes zero, so the plasmon can be many eV wide, and another zero could have counted. Its energy hasn't been tested against measurement."], "structure": {"cell": {"a": 8.898, "c": 12.893}, "sites": [["Y", "6c", 0, 0, 0.3384], ["Pd", "6c", 0, 0, 0.1099], ["Zn", "9d", 0.5, 0, 0.5], ["Zn", "18f", 0.2888, 0, 0], ["Zn", "18h", 0.1636, 0.8364, 0.4862]], "relaxed_in": "r²SCAN", "starting_structure": "a calculated one from the Alexandria database"}, "values": {"unscreened_plasma_energy_of_free_electrons_eV": 4.42, "least_unscreened_plasma_energy_over_polarisations_eV": 3.9, "polarisation_of_plasmon_and_onset": "along c", "lowest_plasmon_eV": 12.53, "interband_onset_eV": null, "reflectance_percent": {"450 nm": 56, "550 nm": 54, "633 nm": 62, "650 nm": 64}, "permittivity_at_633_nm": {"ε1": -7.9, "ε2": 14}, "interband_ε2": {"0.5 eV": 121, "0.75 eV": 82, "1 eV": 55, "1.25 eV": 32, "1.5 eV": 22, "2 eV": 14, "3 eV": 15, "5 eV": 6.5}, "plasmonic_quality_−ε1/ε2_at_633_nm": 0.55, "colour_CIELAB": {"L*": 80, "a*": 5, "b*": 1, "C*": 5}, "sunlight_absorbed_by_an_opaque_piece_percent": 32, "daylight_through_a_10_nm_film_percent": 28, "width_of_hyperbolic_range_eV": 0.0, "absorption_of_a_small_sphere_in_water_um2_per_um3": {"400 to 700 nm": 17, "700 to 1350 nm": 3.6}, "mean_interband_ε2_from_800_to_2500_nm": 58}, "ground_state": {"method": "r²SCAN", "program": "dft", "energy_above_hull_meV_per_atom": 6, "magnetic_order": "none"}, "notes_on_the_results": {"notes": ["The free electrons' plasma energy is 4.42 eV (3.9 across c and 5.3 along c). The plasmon is given for light polarised along c, where the crystal conducts best. With the transitions between bands, the lowest plasmon lies at 12.53 eV, where that polarisation's ε₁ rises through zero and ε₂, with the free electrons' part, is 1.0.", "For light polarised along c, the ε₂ of the transitions between bands is already over 1 at 0.3 eV, the lowest energy that is looked at, so no onset is given. A clear window, in which it stays under 1 just above the plasmon, is looked for only where the plasmon lies under 5 eV.", "At 633 nm, by axis, ε is −5.9 + 15i across c and −12 + 12i along c. Depending on the polarisation, it reflects 58% across c and 70% along c, a contrast of 12 points.", "The absorption of a small sphere of it in water has no strong, clear peak between 0.5 and 5 eV, but rises to 81 μm² per μm³ by 5 eV. The sphere's plasmon needs ε₁ near −3.5 and a small ε₂."]}, "run_times": {"this_property": ["r²SCAN single point with independent-particle optics (19 atoms, 200 k-points, 230 bands, k·p interpolation between the k-points): 4.5 min on 4 vCPUs (Intel Xeon)."]}}